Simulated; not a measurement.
{"formula": "PuRuB2", "space_group": "Pnma", "property": "surface energy and work function", "of": {"face": "(1 0 0)", "termination": "Ru, with 2 B at 0.38 Å beneath it as cut"}, "method": {"name": "r²SCAN on a slab", "program": "dft", "known_error": "In our r²SCAN tests on four faces of Fe and Ni, work functions were 0.25 to 1.0 eV too low, and Fe's mean surface energy matched measurement; other magnets' are untested."}, "notes": ["The slab was started in the crystal's magnetic order, and no other was tried at the face.", "Its f electrons can settle in other orbitals than the crystal's, which isn't checked directly. In our tests that moved a metal's surface energy by about 0.1 J/m², and made an oxide's far too high.", "The surface stress is rough: in our test on one face of a metal, it went from 0.8 to 1.9 N/m with the mesh and the thickness.", "The moments are sizes, for each element's outermost atoms, however deep those lie. Each is within a sphere whose radius is about 0.4 of its atom's shortest bond, so a change in that bond at the face changes the value by that alone.", "The cut breaks 23.2 Pu–B (2.65 to 2.92 Å), 17.4 Pu–Ru (2.82 to 3.23 Å), 11.6 Ru–B (2.25 Å), 5.8 Pu–Pu (3.13 Å) and 5.8 Ru–Ru (3.01 Å) bonds per nm², for the two new faces together.", "The slab is bare and stoichiometric. A learned potential (PET-OMat) chose its cut and starting positions, from which r²SCAN relaxed it. A reconstruction may have been missed, and no other thickness was tried.", "The values leave out spin–orbit coupling.", "The remaining notes are on the crystal's structure and ground state.", "A partly filled 5f shell has several states in r²SCAN, and a calculation can end in one that is up to 0.1 eV per atom above the lowest, with another gap and another ranking of the magnetic orders. In our tests, r²SCAN's volumes for metals with moments on plutonium ran from 6% too small to 10% too large.", "The ground state's moments on plutonium are the spins alone, without the orbital moments that spin–orbit coupling brings. The real moments on plutonium, and their order, may be quite different, and in many such metals they vanish.", "DFT can miss strong correlation in the 5f bands of plutonium, so the real states at the Fermi level may be quite different.", "r²SCAN can give a metal moments that are too large, or that the real one lacks, and can choose the wrong order."], "structure": {"cell": {"a": 5.786, "b": 5.368, "c": 6.436}, "sites": [["Pu", "4c", 0.0021, 0.25, 0.1567], ["Ru", "4c", 0.3075, 0.25, 0.815], ["B", "8d", 0.1263, 0.0885, 0.5365]], "relaxed_in": "r²SCAN", "starting_structure": "a calculated one from the Materials Project", "slab": {"atoms": 32, "thickness_A": 11.6, "surface_cell": {"a": 5.37, "b": 6.44, "gamma": 90.0}}}, "values": {"surface_energy_J_per_m2": 2.26, "work_function_eV": 3.84, "tensile_surface_stress_averaged_over_directions_N_per_m": 1.2, "outer_atoms_move_out_from_slab_middle_A": {"Ru": -0.2}, "moment_within_spheres_of_topmost_atoms_μB": {"Pu": 4.74}, "their_moment_within_spheres_in_the_crystal_μB": {"Pu": 4.2}}, "ground_state": {"method": "r²SCAN", "program": "dft", "energy_above_hull_meV_per_atom": 0, "magnetic_order": "ferromagnetic"}, "run_times": {"this_property": ["The learned potential PET-OMat, first guess at the structure, which DFT may not use (16 atoms): 9 s on 4 vCPUs (AMD EPYC).", "The learned potential PET-OMat, screening and relaxations of candidate slabs, 3 runs (at most 96 atoms): from 50 s (1 face) to 3.0 min (13 faces) on 16 vCPUs (AMD EPYC), summing to 4.7 min.", "r²SCAN relaxation in a fixed cell, 3 runs (spin-polarised, cell with vacuum): from 14 min (32 atoms, 49 k-points, 6 steps) to 22 min (32 atoms, 42 k-points, 9 steps) on 16 vCPUs (AMD EPYC), summing to 55 min.", "r²SCAN single point, 6 runs (spin-polarised): from 2.6 min (16 atoms, 1,188 k-points) to 17 min (48 atoms, 77 k-points, cell with vacuum) on 16 vCPUs (AMD EPYC), summing to 49 min.", "Together these used 29 vCPU-hours.", "These runs were for 3 cuts of its faces together."]}}